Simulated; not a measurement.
{"formula": "LiInSnO4", "space_group": "Imma", "property": "relaxed structure and formation energy", "method": {"name": "r²SCAN", "program": "dft", "known_error": "On oxides and halides in our tests, it missed measured formation enthalpies by 0.07 eV per atom and volumes by 1% on average. Its competing phases and elements may have used any of our builds. Put on one zero, their energies agreed within 0.13 meV per atom in nine of ten, but about one magnetic run in fifty ended in another state."}, "notes": ["A learned potential took the relaxation's first steps, and DFT finished it. No distortion of lower symmetry was looked for, except any that an order of spins or orbitals brings, so the crystal may be unstable against one.", "The values with spin–orbit coupling rest on a further run, with no atom moved. All the others leave it out.", "The hull is built from a list of measured and predicted phases of these elements, in the same method. Most of those were relaxed by a learned potential and then loosely by DFT, which in a few left the potential's cell as it was.", "A label such as O1 counts that element's sites, in the structure's order.", "Our list of phases has no other structure of this formula, so none was compared.", "The gap in r²SCAN is typically 20 to 30% too narrow, by our tests."], "values": {"formation_energy_eV_per_atom": -1.915, "energy_above_hull_meV_per_atom": 29, "cohesive_energy_eV_per_atom": 4.57, "band_gap_eV": 2.89, "gap_is_direct": true, "least_direct_gap_eV": 2.89, "density_g_per_cm3": 5.67, "volume_Å3_per_atom": 12.73, "magnetic_order": "none", "formation_energy_with_spin_orbit_eV_per_atom": -1.911, "band_gap_with_spin_orbit_eV": 2.89, "least_direct_gap_with_spin_orbit_eV": 2.89, "dimensions_of_bonding": 3, "is_polar": false, "nearest_neighbours_Å": {"Li–O": 2.03, "Sn–O": 2.07, "In–O": 2.17}, "neighbours": {"Li": "4 O (2 at 2.03 and 2 at 2.19 Å) [LiO₄ tetrahedron]", "In": "6 O (4 at 2.17 and 2 at 2.20 Å) [InO₆ octahedron, angles 82 to 98°]", "Sn": "6 O (2 at 2.07 and 4 at 2.10 Å) [SnO₆ octahedron, angles 84 to 96°]", "O1": "2 Sn at 2.10 Å, 1 Li at 2.19 Å and 1 In at 2.20 Å", "O2": "1 Li at 2.03 Å, 1 Sn at 2.07 Å and 2 In at 2.17 Å"}, "shortest_distances_of_other_pairs_Å": {"Sn–Sn": 3.13, "In–Sn": 3.16, "In–In": 3.18, "Li–Sn": 3.6, "Li–In": 3.65, "Li–Li": 3.76}, "lowest_mixture_of_other_formulas": [{"formula": "Li2SnO3", "space_group": "C2/c", "share_of_atoms": 0.429, "formation_energy_eV_per_atom": -2.061}, {"formula": "In2O3", "space_group": "Ia-3", "share_of_atoms": 0.357, "formation_energy_eV_per_atom": -1.851, "structure_is_from": "the Materials Project"}, {"formula": "SnO2", "space_group": "P4_2/mnm", "share_of_atoms": 0.214, "formation_energy_eV_per_atom": -1.869, "structure_is_from": "the Materials Project"}], "energy_above_that_mixture_meV_per_atom": 29}, "structure": {"cell": {"a": 6.255, "b": 6.363, "c": 8.957}, "sites": [["Li", "4e", 0, 0.25, 0.6116], ["In", "4a", 0, 0, 0], ["Sn", "4c", 0.25, 0.25, 0.25], ["O", "8h", 0, 0.0292, 0.2453], ["O", "8i", 0.2346, 0.25, 0.0195]], "relaxed_in": "r²SCAN", "before_relaxation": {"source": "a calculated one from the Alexandria database", "space_group": "Imma", "cell": {"a": 6.346, "b": 6.434, "c": 9.081}, "sites": [["Li", "4e", 0, 0.25, 0.6123], ["In", "4a", 0, 0, 0], ["Sn", "4c", 0.25, 0.25, 0.25], ["O", "8h", 0, 0.028, 0.2455], ["O", "8i", 0.2348, 0.25, 0.0191]]}}, "notes_on_the_results": {"notes": ["Through its 4 O, Li shares corners with 6 In and 6 Sn. Through its 6 O, In shares edges with 2 In and 4 Sn, and corners with 6 Li. Through its 6 O, Sn shares edges with 4 In and 2 Sn, and corners with 6 Li.", "The formation energy is relative to bcc Li, tetragonal In, grey Sn and O₂ molecules.", "The relaxed crystal is itself among the listed phases, one from Alexandria.", "No moments survive from a start with parallel spins.", "The band gap is direct, at Γ. The valence bands are as high at the zone-boundary point k = (0.5, 0, 0.5), to within 0.01 eV. Here k is in the reciprocal axes of the conventional cell."]}, "run_times": {"relaxation_and_ground_state": ["The learned potential PET-MAD, first guess at the structure, which DFT may not use (14 atoms): 10 s on 4 vCPUs (AMD EPYC).", "r²SCAN single point, 2 runs (14 atoms): 7 s (6×6×6 k-mesh) and 9 s (4×4×4 k-mesh, spin-polarised) on 4 vCPUs (Intel Xeon 6975P-C).", "r²SCAN relaxation (14 atoms, 4×4×4 k-mesh, 5 steps): 16 s on 4 vCPUs (Intel Xeon Platinum 8375C).", "r²SCAN single point with band energies, 2 runs (14 atoms, 4×4×4 k-mesh): 8 s (bands at 19 k-points) and 19 s (bands at 76 k-points) on 4 vCPUs (Intel Xeon).", "r²SCAN single point (14 atoms, 45 k-points): 7 s on 4 vCPUs (Intel Xeon).", "r²SCAN+SOC single point with band energies (14 atoms, 45 k-points, bands at 9 k-points): 4 s on 16 vCPUs (AMD EPYC).", "Together these used 6.1 vCPU-minutes."]}}